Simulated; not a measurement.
{"material": "amorphous Hf₆₅Si₁₉Ba₁₆ oxide", "family": "amorphous high-κ oxides", "design": {"base": "Hf", "second": "Ba", "second_percent": 16, "third": "Si", "third_percent": 19, "fourth": null, "fourth_percent": 0, "nitrogen": 0}, "nominal_atomic_percent": {"Ba": 5.63, "Hf": 22.89, "O": 64.79, "Si": 6.69}, "method": "One cell of this glass, which learned potentials quenched from the melt and DFT then relaxed. One cell's values scatter about the glass's. Springs kept the hot anions from pairing. So fast a quench leaves more disorder than a real glass has, and the composition may really crystallise or unmix. VASP then calculated the cells in r²SCAN+rVV10 at one k-point, without spin. A cell counts as relaxed if no force is over 0.15 eV/Å. A learned potential proposes how the ions follow a strain or a field, and directions in which it slides are pinned. That can leave one cell's modulus a fifth too high. The moduli are Voigt's averages, an upper bound. Neighbours are counted within 1.32 times the cation's usual distance to its three nearest anions, and their means are over the cations. The mean bond length averages each kind of bond's median. The formation energy is from the elements' crystals and molecules, whose runs had their own cutoff and k-meshes, with no correction. The electrons' responses are plain r²SCAN's. The spectrum is of independent electrons on a finer mesh, with the empty bands raised by HSE06's shift. Tauc's line is fitted where α is 30,000 to 200,000 per cm, and no gap is given where it ends well below the cells' lowest transitions. The index is at 633 nm, from ε∞ in a finite field, with that spectrum's dispersion.", "check_against_measurements": {"summary": "Against measurements on dense films and bulk glasses of oxides and oxynitrides, this method's mean error, and its root-mean-square error in a change, were: density 1% low and 5% (45 cases); Young's modulus 18% low and 21% (29 cases); index 1% high and 3% (34 cases); dielectric constant κ 3% low and 37% (76 cases); Tauc gap 13% low and 23% (31 cases, and 1 with no value). Over amorphous materials of all sorts, they were 1% high and 2% for 50 bond lengths, and 1% high and 13% for 53 coordination numbers. No formation energy or thermal conductivity was compared.", "properties": {"density": {"bar": "met", "least_change_taken_as_resolved": "12%"}, "Young's modulus": {"bar": "missed, with an error in a change of 21% (23% among films), against a bar of 11% and 64% for predicting no change", "least_change_taken_as_resolved": "26%"}, "refractive index": {"bar": "missed, with an error in a change of 4.1% among films, against a bar of 3.5% and 19% for predicting no change", "least_change_taken_as_resolved": "7%"}, "dielectric constant κ": {"bar": "missed, with an error in a change of 37% (45% among films), against a bar of 15% and 90% for predicting no change", "least_change_taken_as_resolved": "57%"}, "Tauc gap": {"bar": "missed, with an error in a change of 23%, against a bar of 9% and 39% for predicting no change", "least_change_taken_as_resolved": "26%"}, "mean bond length": {"bar": "missed, with an error in a change of 2.7% among films, against a bar of 2% and 22% for predicting no change", "least_change_taken_as_resolved": "4%"}, "mean coordination number": {"bar": "missed, with an error in a change of 13% (15% among films), against a bar of 10% and 69% for predicting no change", "least_change_taken_as_resolved": "17%"}}}, "atoms_in_the_cell": {"Ba": 6, "Hf": 23, "O": 64, "Si": 6}, "density_g_per_cm3": 7.224, "youngs_modulus_gpa": 92.116, "mean_coordination": 6.029, "mean_bond_length_angstrom": 2.178, "formation_energy_ev_per_atom": -3.542, "bulk_modulus_gpa": 89.765, "shear_modulus_gpa": 34.657, "failures": [], "structure_from_the_learned_potential": {"cubic_cell_side_angstrom": 11.213, "positions_angstrom": {"Ba": [[9.245, 7.614, 2.694], [1.66, 7.82, 0.902], [6.104, 6.413, 0.521], [2.621, 1.229, 5.266], [4.174, 4.854, 6.429], [6.91, 2.553, 10.61]], "Hf": [[9.728, 0.652, 8.196], [10.383, 0.222, 5.091], [10.739, 10.697, 0.264], [10.545, 3.707, 6.589], [5.16, 1.908, 2.843], [7.369, 2.04, 5.578], [9.09, 8.636, 6.922], [1.491, 10.707, 8.281], [1.101, 8.313, 5.172], [7.888, 11.145, 2.139], [6.36, 10.725, 8.45], [3.815, 8.903, 6.362], [0.792, 5.206, 3.44], [0.979, 7.165, 8.338], [6.128, 7.583, 8.086], [1.265, 3.462, 8.766], [7.088, 10.172, 5.138], [9.328, 5.637, 9.417], [2.964, 0.033, 1.133], [4.014, 5.202, 3.202], [4.527, 9.079, 3.077], [2.769, 3.325, 0.588], [8.846, 8.583, 10.174]], "O": [[8.271, 7.325, 8.315], [4.843, 7.309, 6.599], [9.563, 9.755, 8.662], [6.797, 1.394, 1.608], [5.147, 9.656, 5.009], [4.016, 3.099, 3.969], [1.187, 10.383, 1.278], [8.621, 0.2, 4.022], [2.356, 4.595, 2.073], [5.175, 1.008, 9.366], [0.191, 0.382, 6.904], [7.754, 5.655, 2.58], [0.95, 3.915, 10.942], [0.437, 7.126, 3.687], [2.223, 6.655, 9.958], [6.216, 0.964, 4.258], [2.522, 5.513, 4.446], [0.259, 1.544, 3.885], [9.642, 4.312, 10.944], [11.184, 9.807, 4.465], [8.604, 10.333, 0.455], [6.84, 9.083, 9.674], [10.135, 0.907, 1.661], [10.493, 7.256, 9.474], [4.841, 6.588, 9.371], [5.695, 5.378, 4.32], [10.816, 4.515, 4.825], [4.647, 9.615, 8.037], [9.353, 2.067, 6.129], [10.915, 7.826, 6.676], [7.41, 3.389, 4.107], [2.942, 4.724, 8.578], [6.992, 9.196, 7.047], [5.687, 4.053, 2.156], [10.897, 3.422, 2.066], [10.622, 2.544, 8.478], [8.407, 6.796, 10.92], [3.926, 4.842, 11.045], [0.099, 5.104, 8.329], [11.207, 0.248, 9.666], [2.842, 11.164, 10.231], [6.523, 5.789, 7.153], [3.908, 0.216, 2.973], [7.939, 0.784, 9.047], [2.052, 9.964, 6.466], [7.398, 4.664, 9.316], [1.368, 8.958, 9.055], [4.419, 7.093, 2.514], [3.832, 9.47, 1.248], [1.323, 3.24, 6.79], [11.151, 5.778, 1.508], [2.917, 0.955, 7.888], [2.23, 7.391, 6.711], [2.908, 8.723, 4.258], [6.689, 3.223, 7.05], [1.547, 1.755, 1.521], [8.382, 8.589, 5.011], [8.95, 4.732, 7.382], [9.036, 10.696, 6.454], [4.115, 1.881, 0.963], [2.836, 2.491, 9.875], [10.475, 8.771, 0.331], [6.679, 9.703, 2.863], [6.597, 0.443, 6.629]], "Si": [[10.906, 4.4, 0.701], [3.512, 5.724, 9.721], [0.104, 1.848, 2.306], [3.577, 1.112, 9.358], [6.78, 4.662, 3.331], [7.345, 4.564, 7.686]]}}, "structure_relaxed_by_dft": {"cubic_cell_side_angstrom": 11.206, "positions_angstrom": {"Ba": [[9.235, 7.603, 2.686], [1.658, 7.818, 0.909], [6.096, 6.436, 0.523], [2.615, 1.232, 5.273], [4.178, 4.835, 6.423], [6.903, 2.564, 10.611]], "Hf": [[9.72, 0.66, 8.193], [10.37, 0.238, 5.099], [10.734, 10.69, 0.265], [10.558, 3.711, 6.587], [5.159, 1.905, 2.851], [7.382, 2.009, 5.55], [9.084, 8.637, 6.922], [1.488, 10.696, 8.29], [1.091, 8.322, 5.175], [7.9, 11.145, 2.143], [6.359, 10.716, 8.443], [3.804, 8.891, 6.359], [0.794, 5.216, 3.433], [0.972, 7.157, 8.331], [6.135, 7.566, 8.076], [1.267, 3.443, 8.771], [7.077, 10.155, 5.132], [9.323, 5.633, 9.394], [2.967, 0.029, 1.131], [4.008, 5.224, 3.205], [4.515, 9.11, 3.078], [2.776, 3.323, 0.596], [8.849, 8.579, 10.173]], "O": [[8.275, 7.317, 8.312], [4.824, 7.293, 6.611], [9.57, 9.747, 8.652], [6.792, 1.387, 1.616], [5.15, 9.617, 5.008], [4.019, 3.092, 3.988], [1.184, 10.383, 1.28], [8.591, 0.244, 4.048], [2.363, 4.602, 2.079], [5.177, 1.013, 9.35], [0.182, 0.376, 6.904], [7.746, 5.634, 2.548], [0.952, 3.903, 10.944], [0.426, 7.133, 3.687], [2.222, 6.652, 9.95], [6.179, 0.933, 4.268], [2.517, 5.528, 4.45], [0.263, 1.552, 3.899], [9.625, 4.309, 10.932], [11.177, 9.818, 4.459], [8.598, 10.315, 0.454], [6.831, 9.071, 9.655], [10.125, 0.889, 1.684], [10.482, 7.249, 9.468], [4.846, 6.577, 9.363], [5.701, 5.368, 4.307], [10.82, 4.511, 4.816], [4.632, 9.647, 8.014], [9.368, 2.07, 6.125], [10.902, 7.809, 6.67], [7.377, 3.346, 4.062], [2.942, 4.71, 8.579], [6.99, 9.182, 7.039], [5.655, 4.05, 2.139], [10.874, 3.412, 2.062], [10.616, 2.548, 8.48], [8.397, 6.798, 10.918], [3.926, 4.844, 11.046], [0.103, 5.097, 8.318], [11.201, 0.257, 9.663], [2.844, 11.155, 10.223], [6.538, 5.798, 7.117], [3.909, 0.187, 2.976], [7.934, 0.783, 9.051], [2.033, 9.949, 6.472], [7.382, 4.663, 9.286], [1.349, 8.947, 9.063], [4.418, 7.111, 2.526], [3.836, 9.461, 1.223], [1.334, 3.235, 6.785], [11.142, 5.774, 1.504], [2.903, 0.973, 7.881], [2.223, 7.394, 6.713], [2.895, 8.73, 4.255], [6.706, 3.218, 7.007], [1.55, 1.756, 1.533], [8.397, 8.594, 4.997], [8.957, 4.733, 7.372], [9.024, 10.691, 6.451], [4.114, 1.865, 0.976], [2.841, 2.489, 9.884], [10.476, 8.765, 0.33], [6.681, 9.701, 2.861], [6.61, 0.437, 6.624]], "Si": [[10.89, 4.392, 0.7], [3.512, 5.718, 9.717], [0.104, 1.845, 2.316], [3.577, 1.113, 9.349], [6.768, 4.642, 3.305], [7.349, 4.561, 7.654]]}}, "run_times": ["melt and quench on the learned potential PET-MAD-S 1.6 (with VASP's single points, to correct its pressure), 6 runs (99 to 102 atoms): 6,385 to 8,451 s each on 4 vCPUs (AMD EPYC).", "r²SCAN+rVV10 relaxation in VASP, 6 runs (99 to 102 atoms): 330 to 968 s each on 16 vCPUs (AMD EPYC, Intel Xeon).", "r²SCAN response to a field in VASP, 4 runs (99 to 102 atoms): 1,088 to 2,795 s each on 16 vCPUs (AMD EPYC, Intel Xeon).", "r²SCAN+rVV10 force constants in VASP, 4 runs (99 to 102 atoms): 605 to 916 s each on 16 vCPUs (AMD EPYC, Intel Xeon).", "r²SCAN+rVV10 elastic constants in VASP, 6 runs (99 to 102 atoms): 992 to 1,890 s each on 16 vCPUs (AMD EPYC, Intel Xeon).", "HSE06 levels in VASP, 4 runs (99 to 102 atoms): 275 to 429 s each on 16 vCPUs (AMD EPYC, Intel Xeon).", "r²SCAN optical spectrum in VASP, 4 runs (99 to 102 atoms): 798 to 1,214 s each on 16 vCPUs (AMD EPYC)."]}